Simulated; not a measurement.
{"material": "amorphous Hf₀.₇Pr₀.₃O₁.₃₅N₀.₃₄ on GaN", "family": "amorphous insulators on GaN and silicon carbide", "design": {"channel": "GaN", "host": "Hf", "guest": "Pr", "share": 0.3, "nitrogen": 0.2}, "what": "one periodic stack of amorphous Hf₀.₇Pr₀.₃O₁.₃₅N₀.₃₄ and GaN(0001), with two interfaces", "formula": "Ga120Hf28Pr12H18N136O59", "method": "Quenched from the melt with the learned potential PET-MAD, and partly relaxed in r²SCAN (our DFT code) with the channel's inner planes held. The barriers use this stack's line-up, HSE06 edges for the channel, and dielectric-dependent PBE0 edges for the vibrating glass. The channel is two mirrored halves, whose backs are capped with hydrogen and face each other across a gap.", "check_against_measurements": {"summary": "Barriers for holes were compared with 18 photoemission values from three groups, mostly of simple oxides on GaN. A change of insulator within one group's values was 0.63 eV off, against 1.03 eV for predicting no change, but among the metal oxides alone it was hardly better than predicting no change. Barriers for electrons failed the same check (1.6 eV off, no better than no change), and oxynitrides, the interface's own dipole and the other properties are unchecked.", "properties": {"barrier for holes": {"bar": "missed, with an error in a change of 0.63 eV, where 0.5 was allowed and predicting no change gives 1.03", "least_change_taken_as_resolved": "0.65 eV"}}, "failed": {"barrier for electrons": "an error in a change of 1.63 eV, against a bar of 0.50 and 1.60 for predicting no change"}}, "known_limit": "Against 12 measured cases on GaN and SiC, ten of this method's conduction edges were within about 0.8 eV, as often high as low. MgO's was about 3 eV too low, and that of an oxide of Al and Ti 1.5 eV too high. So a change in the barrier for electrons between insulators was no better than predicting none. Where our DFT code holds a lanthanide's 4f shell in the core, it uses pslibrary's PAW files with an added f projector. That projector was set by agreement with VASP, so a repeat in VASP isn't wholly independent.", "caveats": ["The learned potential treated Pr as La. DFT has Pr with its 4f shell in the core, so the edges leave out any 4f levels.", "By our own rule, a cell is partly crystallised if its cations' strongest Bragg peak is over half a perfect crystal's. Glassy ones have 0.15 to 0.4 of it, and some lie between.", "The hybrid's gaps of these glasses can miss those of real films by about 2 eV either way. Silica's is 9.9 eV against a measured 8.9 (Afanas'ev and Stesmans, 2000), and MgO's barriers on GaN are 2.3 eV for holes and 0.1 for electrons, against a measured 1.2 and 2.8 (Supardan and colleagues, 2019)."], "against_photoemission": "This very pair wasn't compared. In the check's HfO₂ on GaN, the barrier for holes is 0.31 eV above the median of 2 series of measurements (whose values span 1.3 eV). Nitrogen moves the valence edge, and this design may miss by another amount.", "quench_ps": 13.8, "partly_crystallised": false, "strongest_bragg_peak_of_the_cations": 0.221, "barriers_ev": {"electrons": 0.732, "holes": 0.494}, "r2scan_gap_at_one_k_point_ev": 1.981, "largest_force_left_ev_angstrom": 0.097, "structure_from_learned_potential": {"lattice_angstrom": [[9.567, 5.524, 0.0], [-9.567, 5.524, 0.0], [0.0, 0.0, 45.567]], "sites_fractional": [["Ga", 0.0005, 0.4949, 0.6189], ["Ga", 0.1701, 0.8303, 0.6174], ["Ga", 0.0027, 0.9954, 0.6156], ["Ga", 0.1651, 0.3221, 0.6142], ["Ga", 0.3334, 0.6662, 0.6136], ["Ga", 0.3404, 0.1634, 0.6166], ["Ga", 0.4942, 0.5025, 0.6151], ["Ga", 0.6746, 0.8348, 0.6143], ["Ga", 0.5031, 0.9957, 0.6143], ["Ga", 0.6711, 0.329, 0.6142], ["Ga", 0.8274, 0.6586, 0.6188], ["Ga", 0.8347, 0.1648, 0.6148], ["N", 0.1632, 0.6605, 0.6023], ["N", 0.3365, 0.9966, 0.6011], ["N", 0.1711, 0.1595, 0.6012], ["N", 0.3262, 0.4951, 0.6007], ["N", 0.5042, 0.8297, 0.6009], ["N", 0.5041, 0.3357, 0.6026], ["N", 0.6669, 0.6646, 0.602], ["N", 0.8395, 0.0013, 0.6011], ["N", 0.6683, 0.162, 0.6008], ["N", 0.8377, 0.4983, 0.6026], ["N", 0.9979, 0.8259, 0.6035], ["N", 0.0014, 0.3316, 0.6024], ["Ga", 0.1652, 0.6656, 0.5592], ["Ga", 0.3332, 0.9994, 0.5588], ["Ga", 0.1673, 0.1652, 0.5585], ["Ga", 0.3324, 0.4993, 0.5582], ["Ga", 0.5007, 0.8331, 0.5582], ["Ga", 0.5002, 0.3335, 0.5591], ["Ga", 0.6674, 0.6663, 0.5589], ["Ga", 0.8346, 0.0005, 0.5584], ["Ga", 0.6667, 0.1659, 0.5581], ["Ga", 0.8349, 0.5008, 0.5594], ["Ga", 0.9996, 0.8318, 0.5599], ["Ga", 0.0004, 0.3342, 0.559], ["N", 0.0, 0.5, 0.5447], ["N", 0.1667, 0.8333, 0.5447], ["N", 0.0, 0.0, 0.5447], ["N", 0.1667, 0.3333, 0.5447], ["N", 0.3333, 0.6667, 0.5447], ["N", 0.3333, 0.1667, 0.5447], ["N", 0.5, 0.5, 0.5447], ["N", 0.6667, 0.8333, 0.5447], ["N", 0.5, 0.0, 0.5447], ["N", 0.6667, 0.3333, 0.5447], ["N", 0.8333, 0.6667, 0.5447], ["N", 0.8333, 0.1667, 0.5447], ["Ga", 0.0, 0.5, 0.5018], ["Ga", 0.1667, 0.8333, 0.5018], ["Ga", 0.0, 0.0, 0.5018], ["Ga", 0.1667, 0.3333, 0.5018], ["Ga", 0.3333, 0.6667, 0.5018], ["Ga", 0.3333, 0.1667, 0.5018], ["Ga", 0.5, 0.5, 0.5018], ["Ga", 0.6667, 0.8333, 0.5018], ["Ga", 0.5, 0.0, 0.5018], ["Ga", 0.6667, 0.3333, 0.5018], ["Ga", 0.8333, 0.6667, 0.5018], ["Ga", 0.8333, 0.1667, 0.5018], ["N", 0.1667, 0.6667, 0.4877], ["N", 0.3333, 1.0, 0.4877], ["N", 0.1667, 0.1667, 0.4877], ["N", 0.3333, 0.5, 0.4877], ["N", 0.5, 0.8333, 0.4877], ["N", 0.5, 0.3333, 0.4877], ["N", 0.6667, 0.6667, 0.4877], ["N", 0.8333, 1.0, 0.4877], ["N", 0.6667, 0.1667, 0.4877], ["N", 0.8333, 0.5, 0.4877], ["N", 0.0, 0.8333, 0.4877], ["N", 1.0, 0.3333, 0.4877], ["Ga", 0.1667, 0.6667, 0.4448], ["Ga", 0.3333, 1.0, 0.4448], ["Ga", 0.1667, 0.1667, 0.4448], ["Ga", 0.3333, 0.5, 0.4448], ["Ga", 0.5, 0.8333, 0.4448], ["Ga", 0.5, 0.3333, 0.4448], ["Ga", 0.6667, 0.6667, 0.4448], ["Ga", 0.8333, 1.0, 0.4448], ["Ga", 0.6667, 0.1667, 0.4448], ["Ga", 0.8333, 0.5, 0.4448], ["Ga", 0.0, 0.8333, 0.4448], ["Ga", 1.0, 0.3333, 0.4448], ["N", 0.0, 0.5, 0.4307], ["N", 0.1667, 0.8333, 0.4307], ["N", 0.0, 0.0, 0.4307], ["N", 0.1667, 0.3333, 0.4307], ["N", 0.3333, 0.6667, 0.4307], ["N", 0.3333, 0.1667, 0.4307], ["N", 0.5, 0.5, 0.4307], ["N", 0.6667, 0.8333, 0.4307], ["N", 0.5, 0.0, 0.4307], ["N", 0.6667, 0.3333, 0.4307], ["N", 0.8333, 0.6667, 0.4307], ["N", 0.8333, 0.1667, 0.4307], ["Ga", 0.0, 0.5, 0.3878], ["Ga", 0.1667, 0.8333, 0.3878], ["Ga", 0.0, 0.0, 0.3878], ["Ga", 0.1667, 0.3333, 0.3878], ["Ga", 0.3333, 0.6667, 0.3878], ["Ga", 0.3333, 0.1667, 0.3878], ["Ga", 0.5, 0.5, 0.3878], ["Ga", 0.6667, 0.8333, 0.3878], ["Ga", 0.5, 0.0, 0.3878], ["Ga", 0.6667, 0.3333, 0.3878], ["Ga", 0.8333, 0.6667, 0.3878], ["Ga", 0.8333, 0.1667, 0.3878], ["N", 0.1667, 0.6667, 0.3737], ["N", 0.3333, 1.0, 0.3737], ["N", 0.1667, 0.1667, 0.3737], ["N", 0.3333, 0.5, 0.3737], ["N", 0.5, 0.8333, 0.3737], ["N", 0.5, 0.3333, 0.3737], ["N", 0.6667, 0.6667, 0.3737], ["N", 0.8333, 1.0, 0.3737], ["N", 0.6667, 0.1667, 0.3737], ["N", 0.8333, 0.5, 0.3737], ["N", 0.0, 0.8333, 0.3737], ["N", 1.0, 0.3333, 0.3737], ["H", 0.3333, 1.0, 0.3513], ["H", 0.1667, 0.1667, 0.3513], ["H", 0.3333, 0.5, 0.3513], ["H", 0.5, 0.8333, 0.3513], ["H", 0.6667, 0.6667, 0.3513], ["H", 0.6667, 0.1667, 0.3513], ["H", 0.8333, 0.5, 0.3513], ["H", 0.0, 0.8333, 0.3513], ["H", 1.0, 0.3333, 0.3513], ["Ga", 0.9999, 0.5041, 0.0013], ["Ga", 0.1607, 0.8395, 0.0018], ["Ga", 0.994, 0.0049, 0.0004], ["Ga", 0.1583, 0.3349, 0.9999], ["Ga", 0.3301, 0.672, 0.0019], ["Ga", 0.3279, 0.17, 0.9999], ["Ga", 0.4945, 0.5031, 0.9996], ["Ga", 0.6615, 0.8391, 0.9998], ["Ga", 0.4968, 0.0069, 0.0001], ["Ga", 0.6744, 0.3474, 0.0015], ["Ga", 0.831, 0.6724, 0.0002], ["Ga", 0.8257, 0.1723, 0.9984], ["N", 0.1647, 0.6738, 0.0147], ["N", 0.3294, 0.0059, 0.0144], ["N", 0.1626, 0.1703, 0.0138], ["N", 0.3268, 0.5014, 0.0138], ["N", 0.4972, 0.8394, 0.0149], ["N", 0.4975, 0.3369, 0.0127], ["N", 0.6619, 0.6693, 0.0132], ["N", 0.8286, 0.0055, 0.0138], ["N", 0.6625, 0.1738, 0.0144], ["N", 0.8374, 0.5116, 0.0157], ["N", 0.9946, 0.839, 0.0145], ["N", 0.9946, 0.3344, 0.0143], ["Ga", 0.1664, 0.6675, 0.0574], ["Ga", 0.3335, 0.001, 0.0572], ["Ga", 0.1662, 0.167, 0.0569], ["Ga", 0.3323, 0.4998, 0.057], ["Ga", 0.5002, 0.8344, 0.0573], ["Ga", 0.4997, 0.3336, 0.0566], ["Ga", 0.6663, 0.667, 0.0566], ["Ga", 0.8327, 0.0009, 0.0567], ["Ga", 0.6666, 0.1673, 0.0569], ["Ga", 0.8342, 0.5017, 0.0578], ["Ga", 0.999, 0.8338, 0.0573], ["Ga", 0.999, 0.3328, 0.057], ["N", 0.0, 0.5, 0.071], ["N", 0.1667, 0.8333, 0.071], ["N", 0.0, 0.0, 0.071], ["N", 0.1667, 0.3333, 0.071], ["N", 0.3333, 0.6667, 0.071], ["N", 0.3333, 0.1667, 0.071], ["N", 0.5, 0.5, 0.071], ["N", 0.6667, 0.8333, 0.071], ["N", 0.5, 0.0, 0.071], ["N", 0.6667, 0.3333, 0.071], ["N", 0.8333, 0.6667, 0.071], ["N", 0.8333, 0.1667, 0.071], ["Ga", 0.0, 0.5, 0.114], ["Ga", 0.1667, 0.8333, 0.114], ["Ga", 0.0, 0.0, 0.114], ["Ga", 0.1667, 0.3333, 0.114], ["Ga", 0.3333, 0.6667, 0.114], ["Ga", 0.3333, 0.1667, 0.114], ["Ga", 0.5, 0.5, 0.114], ["Ga", 0.6667, 0.8333, 0.114], ["Ga", 0.5, 0.0, 0.114], ["Ga", 0.6667, 0.3333, 0.114], ["Ga", 0.8333, 0.6667, 0.114], ["Ga", 0.8333, 0.1667, 0.114], ["N", 0.1667, 0.6667, 0.128], ["N", 0.3333, 1.0, 0.128], ["N", 0.1667, 0.1667, 0.128], ["N", 0.3333, 0.5, 0.128], ["N", 0.5, 0.8333, 0.128], ["N", 0.5, 0.3333, 0.128], ["N", 0.6667, 0.6667, 0.128], ["N", 0.8333, 1.0, 0.128], ["N", 0.6667, 0.1667, 0.128], ["N", 0.8333, 0.5, 0.128], ["N", 0.0, 0.8333, 0.128], ["N", 1.0, 0.3333, 0.128], ["Ga", 0.1667, 0.6667, 0.171], ["Ga", 0.3333, 1.0, 0.171], ["Ga", 0.1667, 0.1667, 0.171], ["Ga", 0.3333, 0.5, 0.171], ["Ga", 0.5, 0.8333, 0.171], ["Ga", 0.5, 0.3333, 0.171], ["Ga", 0.6667, 0.6667, 0.171], ["Ga", 0.8333, 1.0, 0.171], ["Ga", 0.6667, 0.1667, 0.171], ["Ga", 0.8333, 0.5, 0.171], ["Ga", 0.0, 0.8333, 0.171], ["Ga", 1.0, 0.3333, 0.171], ["N", 0.0, 0.5, 0.185], ["N", 0.1667, 0.8333, 0.185], ["N", 0.0, 0.0, 0.185], ["N", 0.1667, 0.3333, 0.185], ["N", 0.3333, 0.6667, 0.185], ["N", 0.3333, 0.1667, 0.185], ["N", 0.5, 0.5, 0.185], ["N", 0.6667, 0.8333, 0.185], ["N", 0.5, 0.0, 0.185], ["N", 0.6667, 0.3333, 0.185], ["N", 0.8333, 0.6667, 0.185], ["N", 0.8333, 0.1667, 0.185], ["Ga", 0.0, 0.5, 0.228], ["Ga", 0.1667, 0.8333, 0.228], ["Ga", 0.0, 0.0, 0.228], ["Ga", 0.1667, 0.3333, 0.228], ["Ga", 0.3333, 0.6667, 0.228], ["Ga", 0.3333, 0.1667, 0.228], ["Ga", 0.5, 0.5, 0.228], ["Ga", 0.6667, 0.8333, 0.228], ["Ga", 0.5, 0.0, 0.228], ["Ga", 0.6667, 0.3333, 0.228], ["Ga", 0.8333, 0.6667, 0.228], ["Ga", 0.8333, 0.1667, 0.228], ["N", 0.1667, 0.6667, 0.242], ["N", 0.3333, 1.0, 0.242], ["N", 0.1667, 0.1667, 0.242], ["N", 0.3333, 0.5, 0.242], ["N", 0.5, 0.8333, 0.242], ["N", 0.5, 0.3333, 0.242], ["N", 0.6667, 0.6667, 0.242], ["N", 0.8333, 1.0, 0.242], ["N", 0.6667, 0.1667, 0.242], ["N", 0.8333, 0.5, 0.242], ["N", 0.0, 0.8333, 0.242], ["N", 1.0, 0.3333, 0.242], ["H", 0.3333, 1.0, 0.2644], ["H", 0.1667, 0.1667, 0.2644], ["H", 0.3333, 0.5, 0.2644], ["H", 0.5, 0.8333, 0.2644], ["H", 0.6667, 0.6667, 0.2644], ["H", 0.6667, 0.1667, 0.2644], ["H", 0.8333, 0.5, 0.2644], ["H", 0.0, 0.8333, 0.2644], ["H", 1.0, 0.3333, 0.2644], ["N", 0.805, 0.1727, 0.9573], ["Pr", 0.5617, 0.4061, 0.678], ["Pr", 0.9993, 0.6942, 0.687], ["N", 0.8339, 0.497, 0.7808], ["O", 0.3735, 0.6803, 0.8157], ["Hf", 0.5769, 0.7598, 0.801], ["O", 0.993, 0.473, 0.6621], ["N", 0.0748, 0.8391, 0.797], ["O", 0.7254, 0.9282, 0.8233], ["O", 0.9851, 0.8645, 0.9082], ["Pr", 0.3263, 0.6996, 0.746], ["O", 0.8874, 0.2448, 0.7807], ["Hf", 0.9491, 0.4055, 0.8095], ["O", 0.6036, 0.2097, 0.7129], ["O", 0.3115, 0.1781, 0.9574], ["O", 0.8192, 0.4618, 0.7129], ["N", 0.8263, 0.0147, 0.9117], ["O", 0.693, 0.9139, 0.7085], ["Pr", 0.571, 0.511, 0.8757], ["N", 0.0252, 0.0868, 0.7135], ["N", 0.5993, 0.8927, 0.767], ["O", 0.652, 0.6906, 0.9098], ["O", 0.9459, 0.7797, 0.7363], ["O", 0.5418, 0.3702, 0.7804], ["N", 0.9524, 0.3121, 0.8935], ["Hf", 0.372, 0.3717, 0.7472], ["O", 0.6167, 0.1661, 0.768], ["Hf", 0.5204, 0.8158, 0.6769], ["O", 0.3334, 0.6869, 0.961], ["Pr", 0.2479, 0.4813, 0.6821], ["Hf", 0.3089, 0.3467, 0.9328], ["Pr", 0.6932, 0.7328, 0.7355], ["Hf", 0.6282, 0.0483, 0.7316], ["O", 0.1801, 0.3691, 0.7467], ["N", 0.9705, 0.0299, 0.7725], ["O", 0.9911, 0.0018, 0.9587], ["O", 0.8415, 0.1721, 0.6563], ["O", 0.1634, 0.8642, 0.9607], ["Hf", 0.817, 0.8413, 0.933], ["O", 0.4604, 0.5065, 0.6546], ["O", 0.1099, 0.6479, 0.7295], ["O", 0.7985, 0.6254, 0.6589], ["Pr", 0.158, 0.526, 0.8785], ["N", 0.4639, 0.8332, 0.9105], ["Hf", 0.1861, 0.1452, 0.68], ["Pr", 0.3898, 0.1334, 0.797], ["O", 0.3444, 0.1184, 0.8514], ["O", 0.4616, 0.4972, 0.9588], ["O", 0.6451, 0.1489, 0.8974], ["O", 0.3252, 0.5124, 0.9113], ["Pr", 0.8651, 0.0837, 0.8633], ["O", 0.226, 0.7757, 0.8535], ["O", 0.3256, 0.3274, 0.7039], ["Hf", 0.6993, 0.5312, 0.8096], ["Pr", 0.4426, 0.9821, 0.87], ["Hf", 0.2719, 0.7932, 0.81], ["O", 0.1399, 0.3134, 0.9582], ["O", 0.0544, 0.6394, 0.907], ["Pr", 0.5515, 0.2394, 0.9337], ["O", 0.7523, 0.4537, 0.9032], ["O", 0.6623, 0.4047, 0.8437], ["O", 0.271, 0.2599, 0.8132], ["Hf", 0.8612, 0.0389, 0.6825], ["O", 0.4237, 0.5509, 0.7728], ["N", 0.1919, 0.8318, 0.6579], ["N", 0.6532, 0.8383, 0.9581], ["N", 0.356, 0.1587, 0.6582], ["O", 0.1181, 0.6003, 0.7912], ["O", 0.2971, 0.8673, 0.7689], ["O", 0.2823, 0.1671, 0.7559], ["O", 0.1558, 0.1734, 0.9052], ["Hf", 0.8926, 0.5549, 0.9374], ["O", 0.2896, 0.973, 0.9096], ["Hf", 0.9317, 0.8942, 0.8066], ["O", 0.5824, 0.4712, 0.7299], ["O", 0.8496, 0.6928, 0.9584], ["Hf", 0.7942, 0.34, 0.8722], ["Hf", 0.2262, 0.1948, 0.8573], ["O", 0.1576, 0.2883, 0.655], ["Hf", 0.3176, 0.4593, 0.8156], ["N", 0.4742, 0.9798, 0.8184], ["Hf", 0.6509, 0.0039, 0.9337], ["Hf", 0.1493, 0.0047, 0.9323], ["Hf", 0.9628, 0.2107, 0.9311], ["Hf", 0.682, 0.3662, 0.7474], ["O", 0.4578, 0.658, 0.7088], ["O", 0.685, 0.3118, 0.6546], ["O", 0.9516, 0.5065, 0.8494], ["Hf", 0.0929, 0.9913, 0.7432], ["O", 0.4381, 0.3233, 0.9047], ["O", 0.2102, 0.9954, 0.7065], ["N", 0.4849, 0.0082, 0.9585], ["O", 0.119, 0.4081, 0.8267], ["O", 0.4481, 0.9069, 0.7094], ["Pr", 0.0135, 0.7514, 0.8668], ["Hf", 0.8179, 0.317, 0.6842], ["Hf", 0.4822, 0.6798, 0.9337], ["O", 0.7105, 0.4025, 0.9623], ["O", 0.0342, 0.0296, 0.8434], ["Hf", 0.6733, 0.0744, 0.8018], ["O", 0.6982, 0.865, 0.6554], ["N", 0.7833, 0.221, 0.8352], ["Hf", 0.0158, 0.6754, 0.7654], ["N", 0.838, 0.1841, 0.7163], ["O", 0.5116, 0.9781, 0.6553], ["O", 0.8238, 0.7039, 0.8364], ["O", 0.3165, 0.4089, 0.8593], ["O", 0.5362, 0.5681, 0.8251], ["Hf", 0.9867, 0.1995, 0.7482], ["O", 0.0012, 0.0053, 0.6573], ["Hf", 0.3508, 0.9872, 0.6777], ["O", 0.3505, 0.6797, 0.6546], ["O", 0.0048, 0.5073, 0.9615], ["O", 0.7365, 0.7256, 0.7852], ["Hf", 0.3217, 0.8449, 0.9393]]}, "structure_after_r2scan": {"lattice_angstrom": [[9.567, 5.524, 0.0], [-9.567, 5.524, 0.0], [0.0, 0.0, 45.567]], "sites_fractional": [["Ga", 0.0017, 0.4942, 0.6188], ["Ga", 0.1701, 0.8292, 0.6173], ["Ga", 0.0023, 0.9941, 0.6155], ["Ga", 0.166, 0.3212, 0.6144], ["Ga", 0.3334, 0.6641, 0.6141], ["Ga", 0.341, 0.1618, 0.6169], ["Ga", 0.4952, 0.5012, 0.6156], ["Ga", 0.6741, 0.8333, 0.6143], ["Ga", 0.5029, 0.9939, 0.6148], ["Ga", 0.6716, 0.3278, 0.6144], ["Ga", 0.8271, 0.6568, 0.6187], ["Ga", 0.8354, 0.1635, 0.6147], ["N", 0.1642, 0.6595, 0.6022], ["N", 0.3372, 0.9954, 0.6011], ["N", 0.1714, 0.1583, 0.6013], ["N", 0.3273, 0.4939, 0.6009], ["N", 0.5037, 0.8284, 0.6009], ["N", 0.5049, 0.3346, 0.6027], ["N", 0.6671, 0.6636, 0.6019], ["N", 0.8392, 0.0001, 0.601], ["N", 0.6683, 0.1604, 0.6009], ["N", 0.8382, 0.4967, 0.6025], ["N", 0.9974, 0.8246, 0.6032], ["N", 0.0022, 0.3306, 0.6023], ["Ga", 0.1654, 0.6655, 0.5593], ["Ga", 0.3334, 0.9994, 0.5589], ["Ga", 0.1675, 0.1651, 0.5587], ["Ga", 0.3325, 0.4993, 0.5584], ["Ga", 0.5005, 0.833, 0.5584], ["Ga", 0.5002, 0.3334, 0.5594], ["Ga", 0.6673, 0.6661, 0.5591], ["Ga", 0.8345, 0.0003, 0.5584], ["Ga", 0.6665, 0.1656, 0.5584], ["Ga", 0.835, 0.5006, 0.5595], ["Ga", 0.9994, 0.8315, 0.5599], ["Ga", 0.0006, 0.3343, 0.5591], ["N", 0.0, 0.5, 0.5447], ["N", 0.1667, 0.8333, 0.5447], ["N", 0.0, 0.0, 0.5447], ["N", 0.1667, 0.3333, 0.5447], ["N", 0.3333, 0.6667, 0.5447], ["N", 0.3333, 0.1667, 0.5447], ["N", 0.5, 0.5, 0.5447], ["N", 0.6667, 0.8333, 0.5447], ["N", 0.5, 0.0, 0.5447], ["N", 0.6667, 0.3333, 0.5447], ["N", 0.8333, 0.6667, 0.5447], ["N", 0.8333, 0.1667, 0.5447], ["Ga", 0.0, 0.5, 0.5018], ["Ga", 0.1667, 0.8333, 0.5018], ["Ga", 0.0, 0.0, 0.5018], ["Ga", 0.1667, 0.3333, 0.5018], ["Ga", 0.3333, 0.6667, 0.5018], ["Ga", 0.3333, 0.1667, 0.5018], ["Ga", 0.5, 0.5, 0.5018], ["Ga", 0.6667, 0.8333, 0.5018], ["Ga", 0.5, 0.0, 0.5018], ["Ga", 0.6667, 0.3333, 0.5018], ["Ga", 0.8333, 0.6667, 0.5018], ["Ga", 0.8333, 0.1667, 0.5018], ["N", 0.1667, 0.6667, 0.4877], ["N", 0.3333, 1.0, 0.4877], ["N", 0.1667, 0.1667, 0.4877], ["N", 0.3333, 0.5, 0.4877], ["N", 0.5, 0.8333, 0.4877], ["N", 0.5, 0.3333, 0.4877], ["N", 0.6667, 0.6667, 0.4877], ["N", 0.8333, 1.0, 0.4877], ["N", 0.6667, 0.1667, 0.4877], ["N", 0.8333, 0.5, 0.4877], ["N", 0.0, 0.8333, 0.4877], ["N", 1.0, 0.3333, 0.4877], ["Ga", 0.1667, 0.6667, 0.4448], ["Ga", 0.3333, 1.0, 0.4448], ["Ga", 0.1667, 0.1667, 0.4448], ["Ga", 0.3333, 0.5, 0.4448], ["Ga", 0.5, 0.8333, 0.4448], ["Ga", 0.5, 0.3333, 0.4448], ["Ga", 0.6667, 0.6667, 0.4448], ["Ga", 0.8333, 1.0, 0.4448], ["Ga", 0.6667, 0.1667, 0.4448], ["Ga", 0.8333, 0.5, 0.4448], ["Ga", 0.0, 0.8333, 0.4448], ["Ga", 1.0, 0.3333, 0.4448], ["N", 0.0, 0.5, 0.4307], ["N", 0.1667, 0.8333, 0.4307], ["N", 0.0, 0.0, 0.4307], ["N", 0.1667, 0.3333, 0.4307], ["N", 0.3333, 0.6667, 0.4307], ["N", 0.3333, 0.1667, 0.4307], ["N", 0.5, 0.5, 0.4307], ["N", 0.6667, 0.8333, 0.4307], ["N", 0.5, 0.0, 0.4307], ["N", 0.6667, 0.3333, 0.4307], ["N", 0.8333, 0.6667, 0.4307], ["N", 0.8333, 0.1667, 0.4307], ["Ga", 0.0, 0.5, 0.3878], ["Ga", 0.1667, 0.8333, 0.3878], ["Ga", 0.0, 0.0, 0.3878], ["Ga", 0.1667, 0.3333, 0.3878], ["Ga", 0.3333, 0.6667, 0.3878], ["Ga", 0.3333, 0.1667, 0.3878], ["Ga", 0.5, 0.5, 0.3878], ["Ga", 0.6667, 0.8333, 0.3878], ["Ga", 0.5, 0.0, 0.3878], ["Ga", 0.6667, 0.3333, 0.3878], ["Ga", 0.8333, 0.6667, 0.3878], ["Ga", 0.8333, 0.1667, 0.3878], ["N", 0.1667, 0.6667, 0.3737], ["N", 0.3333, 1.0, 0.3737], ["N", 0.1667, 0.1667, 0.3737], ["N", 0.3333, 0.5, 0.3737], ["N", 0.5, 0.8333, 0.3737], ["N", 0.5, 0.3333, 0.3737], ["N", 0.6667, 0.6667, 0.3737], ["N", 0.8333, 1.0, 0.3737], ["N", 0.6667, 0.1667, 0.3737], ["N", 0.8333, 0.5, 0.3737], ["N", 0.0, 0.8333, 0.3737], ["N", 1.0, 0.3333, 0.3737], ["H", 0.3333, 1.0, 0.3513], ["H", 0.1667, 0.1667, 0.3513], ["H", 0.3333, 0.5, 0.3513], ["H", 0.5, 0.8333, 0.3513], ["H", 0.6667, 0.6667, 0.3513], ["H", 0.6667, 0.1667, 0.3513], ["H", 0.8333, 0.5, 0.3513], ["H", 0.0, 0.8333, 0.3513], ["H", 1.0, 0.3333, 0.3513], ["Ga", 0.001, 0.5037, 0.0014], ["Ga", 0.1627, 0.8392, 0.0015], ["Ga", 0.9953, 0.0039, 0.9999], ["Ga", 0.1606, 0.3348, 0.9996], ["Ga", 0.3319, 0.6724, 0.0015], ["Ga", 0.3299, 0.1696, 0.9994], ["Ga", 0.4963, 0.5025, 0.999], ["Ga", 0.6633, 0.839, 0.9989], ["Ga", 0.4993, 0.0075, 0.9992], ["Ga", 0.6751, 0.3459, 0.0011], ["Ga", 0.8324, 0.6717, 0.9998], ["Ga", 0.8284, 0.1718, 0.9979], ["N", 0.1665, 0.6737, 0.0146], ["N", 0.3314, 0.0058, 0.0142], ["N", 0.1644, 0.1697, 0.0135], ["N", 0.329, 0.5017, 0.0134], ["N", 0.4991, 0.8398, 0.0145], ["N", 0.4989, 0.3367, 0.0127], ["N", 0.6634, 0.6689, 0.0128], ["N", 0.8305, 0.0047, 0.0136], ["N", 0.6651, 0.1737, 0.0141], ["N", 0.8378, 0.5107, 0.0155], ["N", 0.9963, 0.8385, 0.0143], ["N", 0.9971, 0.3345, 0.0142], ["Ga", 0.1667, 0.6676, 0.0573], ["Ga", 0.3339, 0.0011, 0.0569], ["Ga", 0.1663, 0.1668, 0.0567], ["Ga", 0.3326, 0.4999, 0.0567], ["Ga", 0.5006, 0.8348, 0.0569], ["Ga", 0.4998, 0.3336, 0.0564], ["Ga", 0.6663, 0.6671, 0.0563], ["Ga", 0.8328, 0.0008, 0.0564], ["Ga", 0.6667, 0.1672, 0.0567], ["Ga", 0.8341, 0.5017, 0.0576], ["Ga", 0.9992, 0.8339, 0.0571], ["Ga", 0.9992, 0.3326, 0.0568], ["N", 0.0, 0.5, 0.071], ["N", 0.1667, 0.8333, 0.071], ["N", 0.0, 0.0, 0.071], ["N", 0.1667, 0.3333, 0.071], ["N", 0.3333, 0.6667, 0.071], ["N", 0.3333, 0.1667, 0.071], ["N", 0.5, 0.5, 0.071], ["N", 0.6667, 0.8333, 0.071], ["N", 0.5, 0.0, 0.071], ["N", 0.6667, 0.3333, 0.071], ["N", 0.8333, 0.6667, 0.071], ["N", 0.8333, 0.1667, 0.071], ["Ga", 0.0, 0.5, 0.114], ["Ga", 0.1667, 0.8333, 0.114], ["Ga", 0.0, 0.0, 0.114], ["Ga", 0.1667, 0.3333, 0.114], ["Ga", 0.3333, 0.6667, 0.114], ["Ga", 0.3333, 0.1667, 0.114], ["Ga", 0.5, 0.5, 0.114], ["Ga", 0.6667, 0.8333, 0.114], ["Ga", 0.5, 0.0, 0.114], ["Ga", 0.6667, 0.3333, 0.114], ["Ga", 0.8333, 0.6667, 0.114], ["Ga", 0.8333, 0.1667, 0.114], ["N", 0.1667, 0.6667, 0.128], ["N", 0.3333, 1.0, 0.128], ["N", 0.1667, 0.1667, 0.128], ["N", 0.3333, 0.5, 0.128], ["N", 0.5, 0.8333, 0.128], ["N", 0.5, 0.3333, 0.128], ["N", 0.6667, 0.6667, 0.128], ["N", 0.8333, 1.0, 0.128], ["N", 0.6667, 0.1667, 0.128], ["N", 0.8333, 0.5, 0.128], ["N", 0.0, 0.8333, 0.128], ["N", 1.0, 0.3333, 0.128], ["Ga", 0.1667, 0.6667, 0.171], ["Ga", 0.3333, 1.0, 0.171], ["Ga", 0.1667, 0.1667, 0.171], ["Ga", 0.3333, 0.5, 0.171], ["Ga", 0.5, 0.8333, 0.171], ["Ga", 0.5, 0.3333, 0.171], ["Ga", 0.6667, 0.6667, 0.171], ["Ga", 0.8333, 1.0, 0.171], ["Ga", 0.6667, 0.1667, 0.171], ["Ga", 0.8333, 0.5, 0.171], ["Ga", 0.0, 0.8333, 0.171], ["Ga", 1.0, 0.3333, 0.171], ["N", 0.0, 0.5, 0.185], ["N", 0.1667, 0.8333, 0.185], ["N", 0.0, 0.0, 0.185], ["N", 0.1667, 0.3333, 0.185], ["N", 0.3333, 0.6667, 0.185], ["N", 0.3333, 0.1667, 0.185], ["N", 0.5, 0.5, 0.185], ["N", 0.6667, 0.8333, 0.185], ["N", 0.5, 0.0, 0.185], ["N", 0.6667, 0.3333, 0.185], ["N", 0.8333, 0.6667, 0.185], ["N", 0.8333, 0.1667, 0.185], ["Ga", 0.0, 0.5, 0.228], ["Ga", 0.1667, 0.8333, 0.228], ["Ga", 0.0, 0.0, 0.228], ["Ga", 0.1667, 0.3333, 0.228], ["Ga", 0.3333, 0.6667, 0.228], ["Ga", 0.3333, 0.1667, 0.228], ["Ga", 0.5, 0.5, 0.228], ["Ga", 0.6667, 0.8333, 0.228], ["Ga", 0.5, 0.0, 0.228], ["Ga", 0.6667, 0.3333, 0.228], ["Ga", 0.8333, 0.6667, 0.228], ["Ga", 0.8333, 0.1667, 0.228], ["N", 0.1667, 0.6667, 0.242], ["N", 0.3333, 1.0, 0.242], ["N", 0.1667, 0.1667, 0.242], ["N", 0.3333, 0.5, 0.242], ["N", 0.5, 0.8333, 0.242], ["N", 0.5, 0.3333, 0.242], ["N", 0.6667, 0.6667, 0.242], ["N", 0.8333, 1.0, 0.242], ["N", 0.6667, 0.1667, 0.242], ["N", 0.8333, 0.5, 0.242], ["N", 0.0, 0.8333, 0.242], ["N", 1.0, 0.3333, 0.242], ["H", 0.3333, 1.0, 0.2644], ["H", 0.1667, 0.1667, 0.2644], ["H", 0.3333, 0.5, 0.2644], ["H", 0.5, 0.8333, 0.2644], ["H", 0.6667, 0.6667, 0.2644], ["H", 0.6667, 0.1667, 0.2644], ["H", 0.8333, 0.5, 0.2644], ["H", 0.0, 0.8333, 0.2644], ["H", 1.0, 0.3333, 0.2644], ["N", 0.8125, 0.1682, 0.9569], ["Pr", 0.5613, 0.3986, 0.6789], ["Pr", 0.9964, 0.6906, 0.687], ["N", 0.8433, 0.4982, 0.7804], ["O", 0.3874, 0.6769, 0.8148], ["Hf", 0.5948, 0.7677, 0.8016], ["O", 0.9961, 0.4741, 0.6619], ["N", 0.0791, 0.8664, 0.785], ["O", 0.751, 0.9362, 0.8223], ["O", 0.9869, 0.8591, 0.908], ["Pr", 0.3337, 0.6968, 0.7471], ["O", 0.9025, 0.2585, 0.7799], ["Hf", 0.9647, 0.4166, 0.8086], ["O", 0.6008, 0.2059, 0.714], ["O", 0.3175, 0.1779, 0.9569], ["O", 0.8239, 0.4595, 0.7128], ["N", 0.8285, 0.0108, 0.9104], ["O", 0.6922, 0.911, 0.708], ["Pr", 0.5762, 0.5056, 0.8754], ["N", 0.0282, 0.0912, 0.7125], ["N", 0.6038, 0.883, 0.7661], ["O", 0.6515, 0.6864, 0.9089], ["O", 0.9365, 0.7734, 0.7323], ["O", 0.5525, 0.3667, 0.7806], ["N", 0.9631, 0.3111, 0.8929], ["Hf", 0.3754, 0.3699, 0.7459], ["O", 0.6256, 0.1625, 0.7688], ["Hf", 0.519, 0.8111, 0.6771], ["O", 0.3364, 0.6891, 0.9607], ["Pr", 0.2525, 0.4763, 0.6833], ["Hf", 0.3106, 0.344, 0.9322], ["Pr", 0.6928, 0.7302, 0.7353], ["Hf", 0.6267, 0.0421, 0.7317], ["O", 0.1878, 0.3823, 0.7411], ["N", 0.9671, 0.038, 0.7714], ["O", 0.9915, 0.9987, 0.9583], ["O", 0.8442, 0.1719, 0.6559], ["O", 0.1669, 0.8639, 0.9605], ["Hf", 0.8163, 0.8363, 0.9318], ["O", 0.4648, 0.5052, 0.655], ["O", 0.1206, 0.6574, 0.7288], ["O", 0.7976, 0.6212, 0.6585], ["Pr", 0.1658, 0.5245, 0.877], ["N", 0.4647, 0.831, 0.9098], ["Hf", 0.1857, 0.1417, 0.6798], ["Pr", 0.4001, 0.1272, 0.7948], ["O", 0.3597, 0.1142, 0.8487], ["O", 0.4637, 0.4933, 0.9581], ["O", 0.6499, 0.1497, 0.8976], ["O", 0.3268, 0.5093, 0.911], ["Pr", 0.8889, 0.0926, 0.8625], ["O", 0.2366, 0.7787, 0.8526], ["O", 0.332, 0.3227, 0.7029], ["Hf", 0.7118, 0.5344, 0.8092], ["Pr", 0.4535, 0.9852, 0.8701], ["Hf", 0.3029, 0.7966, 0.8107], ["O", 0.1446, 0.3109, 0.9582], ["O", 0.0513, 0.6308, 0.9067], ["Pr", 0.5504, 0.2372, 0.9319], ["O", 0.7474, 0.4462, 0.9031], ["O", 0.6775, 0.4113, 0.8439], ["O", 0.2851, 0.2588, 0.8138], ["Hf", 0.8617, 0.0379, 0.6826], ["O", 0.4245, 0.5417, 0.7728], ["N", 0.1899, 0.831, 0.6577], ["N", 0.6554, 0.836, 0.9572], ["N", 0.3592, 0.1548, 0.6583], ["O", 0.1279, 0.6152, 0.7906], ["O", 0.3274, 0.8829, 0.7715], ["O", 0.2832, 0.168, 0.7559], ["O", 0.1504, 0.1693, 0.9063], ["Hf", 0.8904, 0.5496, 0.9372], ["O", 0.2891, 0.9713, 0.9086], ["Hf", 0.9414, 0.906, 0.8052], ["O", 0.5871, 0.4696, 0.7297], ["O", 0.8499, 0.689, 0.9581], ["Hf", 0.8052, 0.3428, 0.8716], ["Hf", 0.2479, 0.1961, 0.8574], ["O", 0.1608, 0.2865, 0.6548], ["Hf", 0.3327, 0.4582, 0.8158], ["N", 0.5006, 0.9748, 0.8199], ["Hf", 0.6577, 0.0068, 0.9327], ["Hf", 0.1495, 0.002, 0.9319], ["Hf", 0.9707, 0.2051, 0.9302], ["Hf", 0.6877, 0.3632, 0.7475], ["O", 0.4587, 0.6529, 0.7094], ["O", 0.6854, 0.3094, 0.6546], ["O", 0.963, 0.51, 0.8496], ["Hf", 0.0919, 0.9869, 0.7443], ["O", 0.4256, 0.3069, 0.9013], ["O", 0.2083, 0.9922, 0.7072], ["N", 0.4897, 0.0112, 0.9575], ["O", 0.1357, 0.4193, 0.8257], ["O", 0.4463, 0.9001, 0.7099], ["Pr", 0.0258, 0.7527, 0.8672], ["Hf", 0.8217, 0.3167, 0.6836], ["Hf", 0.4828, 0.6784, 0.9327], ["O", 0.7098, 0.3955, 0.9618], ["O", 0.0542, 0.0338, 0.8435], ["Hf", 0.6973, 0.083, 0.8019], ["O", 0.6959, 0.8625, 0.655], ["N", 0.7991, 0.2262, 0.8351], ["Hf", 0.0185, 0.6774, 0.763], ["N", 0.8356, 0.1809, 0.7157], ["O", 0.5081, 0.9724, 0.6556], ["O", 0.8515, 0.7107, 0.8337], ["O", 0.3268, 0.41, 0.8594], ["O", 0.5509, 0.5713, 0.8259], ["Hf", 0.993, 0.2065, 0.7456], ["O", 0.0007, 0.0041, 0.6567], ["Hf", 0.3466, 0.9813, 0.6786], ["O", 0.3498, 0.6741, 0.6548], ["O", 0.0047, 0.5081, 0.9618], ["O", 0.7433, 0.7251, 0.785], ["Hf", 0.3254, 0.8463, 0.9385]]}, "definitions": "The barrier for holes is the channel's valence edge less the insulator's, and that for electrons is the insulator's conduction edge less the channel's. By our own rule, the glass's valence edge passes over one filled level for every 20 anions, which in oxides usually puts it 0.2 to 0.7 eV under the highest, and with nitrogen can put it further. Its conduction edge passes over up to as many empty levels that are spread over fewer than ten atoms.", "run_times": ["r²SCAN and HSE06 on the channel's crystal in our DFT code (4 atoms): 11 s on 16 vCPUs (Intel Xeon).", "melt, quench and vibrations of the glass with PET-MAD, 6 runs (99 atoms): 1,140 to 2,094 s each on 4 vCPUs (AMD EPYC).", "r²SCAN relaxation of the glass in our DFT code, 6 runs (99 atoms): 372 to 2,783 s each on 16 vCPUs (Intel Xeon).", "levels of the glass in our DFT code, once with HSE06 and twice with dielectric-dependent PBE0, 6 runs (99 atoms): 590 to 919 s each on 16 vCPUs (Intel Xeon).", "melt and quench of the insulator on the channel with PET-MAD, 10 runs (283 atoms): 913 to 1,667 s each on 16 vCPUs (AMD EPYC, Intel Xeon).", "r²SCAN relaxation of the stack in our DFT code, 10 runs (373 atoms): 559 to 2,962 s each on 16 vCPUs (Intel Xeon)."]}